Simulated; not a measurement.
{"formula": "PtP2O6", "space_group": "Pmna", "property": "Seebeck coefficient against doping and temperature", "of": {"carriers": "holes"}, "method": {"name": "Boltzmann equation at a constant relaxation time, on r²SCAN's bands with spin–orbit coupling", "program": "The DFT code and BoltzTraP2 26.3.1", "known_error": "In our only tests with gaps over 1 eV in r²SCAN, on three oxides and TiCoSb, whose gaps reach 2.2 eV, it fell short of all 14 measured coefficients, typically by a third. Our checks add no k-points between the lines that a note describes, so a value can occasionally be off by several times what they show, above all where many bands cross near an edge, as in a supercell."}, "notes": ["Each mass is that of one parabolic band with as many holes and the same conductivity or Seebeck coefficient.", "While one sign of carrier conducts, the coefficient depends on how the relaxation time changes with energy, and not on its length. The second set of values has scattering in proportion to the density of states, which in doped crystals missed measurements by more, nearly always falling short, and sometimes had the wrong sign.", "Doping only moves the Fermi level in the static crystal's bands, which is crude at 10²¹ per cm³. Phonon drag and polarons are left out, and whether the crystal can be so doped or so heated isn't calculated.", "The remaining notes are on the crystal's structure and ground state.", "In our tests on compounds of Rh, Ir, Pd, Pt or Au with oxygen or a halogen, the gap in r²SCAN was typically 30 to 50% narrower than HSE06's, which may itself be too wide.", "With spin–orbit coupling a gap in r²SCAN is usually too narrow, so it needn't be nearer the real one than the gap without."], "caution": "Some of these results are doubtful; see the notes after them.", "values": {"net_doping_per_cm3": [1e+18, 1e+19, 1e+20, 1e+21], "seebeck_coefficient_microvolt_per_K": {"300 K": [763, 564, 366, 170], "600 K": [811, 612, 414, 214], "900 K": [834, 636, 437, 237]}, "seebeck_coefficient_with_scattering_by_density_of_states_microvolt_per_K": {"300 K": [735, 536, 339, 144], "600 K": [794, 596, 397, 199], "900 K": [827, 629, 430, 232]}, "seebeck_coefficient_by_axis_microvolt_per_K": {"a": {"300 K": [null, null, 413, 247], "600 K": [888, 690, 491, 292], "900 K": [886, 688, 489, 287]}, "b": {"300 K": [762, 563, 365, 168], "600 K": [814, 615, 417, 218], "900 K": [837, 639, 440, 240]}, "c": {"300 K": [764, 565, 367, 170], "600 K": [805, 607, 408, 207], "900 K": [828, 630, 431, 231]}}, "conductivity_over_relaxation_time_1e18_per_ohm_m_s": {"300 K": [0.0047, 0.047, 0.47, 4.4], "600 K": [0.0033, 0.033, 0.33, 3.1], "900 K": [0.0024, 0.024, 0.24, 2.3]}, "conductivity_over_relaxation_time_by_axis_1e18_per_ohm_m_s": {"a": {"300 K": [null, null, 0.01, 0.099], "600 K": [0.00013, 0.0013, 0.013, 0.13], "900 K": [0.00013, 0.0013, 0.013, 0.13]}, "b": {"300 K": [0.0073, 0.073, 0.73, 6.7], "600 K": [0.0051, 0.051, 0.51, 4.8], "900 K": [0.0039, 0.038, 0.38, 3.6]}, "c": {"300 K": [0.0068, 0.068, 0.68, 6.3], "600 K": [0.0046, 0.046, 0.46, 4.3], "900 K": [0.0033, 0.033, 0.33, 3.1]}}, "fermi_level_below_the_valence_band_top_eV": {"300 K": [-0.17, -0.11, -0.05, 0.01], "600 K": [-0.4, -0.28, -0.16, -0.03], "900 K": [-0.64, -0.46, -0.28, -0.1]}, "conductivity_mass_in_electron_masses": {"300 K": [5.9, 5.9, 6.0, 6.4], "600 K": [8.5, 8.6, 8.6, 9.2], "900 K": [12, 12, 12, 12]}, "seebeck_mass_in_electron_masses": {"300 K": [8.1, 8.1, 8.0, 7.3], "600 K": [5.8, 5.8, 5.8, 5.4], "900 K": [4.7, 4.7, 4.6, 4.4]}, "highest_power_factor_over_relaxation_time_1e10_W_per_m_K2_s": {"300 K": 13, "600 K": 14, "900 K": 13}, "doping_at_that_power_factor_per_cm3": {"300 K": 9e+20, "600 K": 1e+21, "900 K": 1e+21}, "seebeck_coefficient_at_that_power_factor_microvolt_per_K": {"300 K": 182, "600 K": 214, "900 K": 237}, "gap_of_these_bands_eV": 2.68}, "structure": {"cell": {"a": 12.47, "b": 4.584, "c": 4.286}, "sites": [["Pt", "2a", 0, 0, 0], ["P", "4f", 0.1723, 0.5, 0], ["O", "4g", 0.25, 0.3531, 0.25], ["O", "8i", 0.114, 0.264, 0.8277]], "relaxed_in": "r²SCAN", "starting_structure": "a guess, made by putting other elements into another crystal's structure, and relaxing or resizing it with learned potentials"}, "ground_state": {"method": "r²SCAN", "program": "dft", "energy_above_hull_meV_per_atom": 0, "magnetic_order": "none"}, "notes_on_the_results": {"notes": ["The holes are so heavy that they may hop rather than move in bands, which the calculation assumes.", "The bands have a gap of 2.68 eV, against a gap of 2.90 eV without spin–orbit coupling.", "The sums count the calculated bands' states within 1.2 eV of the band edges, with BoltzTraP2's limit on the Fermi function's argument (fd._FD_XMAX) set to 60. For the second set, our script finds the mean squared velocity at each energy in bins of 0.005 meV, on up to eight randomly shifted k-meshes.", "BoltzTraP2 interpolated the bands from 450 k-points that symmetry leaves distinct, and misses further points near the edges by about 1 meV. The crystal's lattice planes lie up to 12.5 Å apart, so each k-point near a band edge was put on a line of 16 across the zone, at right angles to those planes. As a check, the sums were repeated with lines of half as many, and with a Fourier series that is smoother from one line to the next, each time with other random shifts. That changes the given tables of Seebeck coefficients and conductivities by 5% or less, with a coefficient's size taken as at least 86 μV/K and at most 500. Any that it changes by over 5%, or doesn't give, is null, as is an axis's coefficient wherever its conductivity is. So is any mass or power factor that rests on one, or itself changes by over 10%, or whose best doping isn't settled.", "The values without an axis are for grains of all orientations side by side. It can conduct under 5% as well along a as it does at best, so the coefficient there is of little use.", "The highest power factor is sought among the dopings of 10¹⁷ to 10²¹ per cm³ that give the coefficient the carriers' own sign, and leave the Fermi level within 0.5 eV of the gap. At 600 and 900 K it is still rising at one of those limits."]}, "run_times": {"this_property": ["r²SCAN+SOC single point with band energies, 2 runs (18 atoms, 40 k-points): 16 s (bands at 44 k-points) and 34 s (bands at 81 k-points) on 16 vCPUs (AMD EPYC).", "r²SCAN+SOC single point with band energies, 2 runs (18 atoms, 40 k-points): 48 s (bands at 186 k-points) and 69 s (bands at 185 k-points) on 16 vCPUs (Intel Xeon).", "BoltzTraP2, band interpolation and Boltzmann transport, 3 runs (18 atoms, 8 bands): from 8 s (250 irreducible k-points) to 18 s (450 irreducible k-points) on 4 vCPUs (AMD EPYC), summing to 39 s.", "Together these used 47 vCPU-minutes."]}}